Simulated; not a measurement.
{"formula": "Ta2Pd5Pt5", "space_group": "C2/m", "property": "optical response and colour of a metal", "method": {"name": "r²SCAN", "program": "dft", "known_error": "In our tests on 21 metals, its reflectance near 633 nm missed the measured one by 4 percentage points in the median, but by 19 to 28 in copper, TiN and AuAl₂, and in an earlier test by 38 in VN."}, "notes": ["The spectrum is that of independent particles, without local fields or spin–orbit coupling. The free electrons' damping isn't calculated, but taken as 0.1 eV. The transitions between bands are smeared by 0.1 eV, and their lifetimes, which would smooth peaks and dips, are left out.", "A reflectance is a flat surface's at normal incidence, and the colour is that of its mirror reflection in daylight. They and ε are means over polarisations. The film is free-standing and has that mean ε, and the sunlight is AM1.5G. The sphere is far smaller than the wavelength, and a value for a range is a mean over photon energy.", "The lowest plasmon is taken as the first energy at which ε₁ rises through zero with an ε₂ under 2, or under 5 if that zero is sharp."], "values": {"unscreened_plasma_energy_of_free_electrons_eV": 2.93, "least_unscreened_plasma_energy_over_polarisations_eV": 2.7, "polarisation_of_plasmon_and_onset": "in the direction in which the crystal conducts best", "lowest_plasmon_eV": null, "interband_onset_eV": null, "reflectance_percent": {"450 nm": 59, "550 nm": 60, "633 nm": 62, "650 nm": 62}, "permittivity_at_633_nm": {"ε1": 1.3, "ε2": 34}, "interband_ε2": {"0.5 eV": 74, "0.75 eV": 58, "1 eV": 52, "1.25 eV": 41, "1.5 eV": 39, "2 eV": 33, "3 eV": 24, "5 eV": 7.6}, "colour_CIELAB": {"L*": 82, "a*": 1, "b*": 0, "C*": 1}, "sunlight_absorbed_by_an_opaque_piece_percent": 38, "daylight_through_a_10_nm_film_percent": 14, "width_of_hyperbolic_range_eV": 0.0, "absorption_of_a_small_sphere_in_water_um2_per_um3": {"400 to 700 nm": 9.2, "700 to 1350 nm": 3.2}, "mean_interband_ε2_from_800_to_2500_nm": 51}, "structure": {"cell": {"a": 11.776, "b": 3.918, "c": 8.852, "beta": 115.78}, "sites": [["Ta", "4i", 0.0855, 0, 0.7548], ["Pd", "2a", 0, 0, 0], ["Pd", "4i", 0.1648, 0, 0.5017], ["Pd", "4i", 0.2553, 0, 0.254], ["Pt", "2d", 0, 0.5, 0.5], ["Pt", "4i", 0.3327, 0, 0.9979], ["Pt", "4i", 0.4247, 0, 0.7493]], "relaxed_in": "r²SCAN", "starting_structure": "a calculated one from the Alexandria database"}, "ground_state": {"method": "r²SCAN", "program": "dft", "energy_above_hull_meV_per_atom": 0, "magnetic_order": "none"}, "notes_on_the_results": {"notes": ["The free electrons' plasma energy is 2.93 eV (3.2 along b, 2.9 at 13° from c and 2.7 at 39° from a). The plasmon is given for light polarised in the direction in which the crystal conducts best. That polarisation's ε₁ first rises through zero at 0.55 eV, but with an ε₂ of 63 that is too damped to count as a plasmon. That polarisation has no plasmon up to 24 eV.", "For light polarised in the direction in which the crystal conducts best, the ε₂ of the transitions between bands is already over 1 at 0.3 eV, the lowest energy that is looked at, so no onset is given.", "At 633 nm, by axis, ε is −4.0 + 33i nearly perpendicular to the ab plane, 3.1 + 38i at 3° from a and 4.9 + 33i along b. Depending on the polarisation, the reflectance runs from 59 to 63%, a contrast of 4 points.", "The absorption of a small sphere of it in water has no strong, clear peak between 0.5 and 5 eV, but rises to 67 μm² per μm³ by 5 eV. The sphere's plasmon needs ε₁ near −3.5 and a small ε₂.", "From 1.77 eV to 2.56 eV, ε₁ is negative for one polarisation and positive for another, and that is the widest of several such stretches. But to count as hyperbolic it has to be larger in size than ε₂ in both, and no such range is 0.05 eV wide. Within that stretch it comes nearest at 2.03 eV, where ε is −3.9 + 30i perpendicular to the ab plane and 4.2 + 32i along b."]}, "run_times": {"this_property": ["r²SCAN single point with independent-particle optics (12 atoms, 400 k-points, 220 bands, k·p interpolation between the k-points): 2.7 min on 16 vCPUs (AMD EPYC)."]}}